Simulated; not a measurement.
{"material": "amorphous In₅₁Si₂₉Zn₁₅Ga₅ oxide", "family": "amorphous oxide semiconductors", "design": {"base": "In", "second": "Si", "second_percent": 29, "third": "Zn", "third_percent": 15, "fourth": "Ga", "fourth_percent": 5}, "nominal_atomic_percent": {"Ga": 1.95, "In": 19.84, "O": 61.09, "Si": 11.28, "Zn": 5.84}, "method": "The learned potential PET-MAD-S 1.6 cooled 6 melts of about 101 atoms (starting temperature 3500 to 4300 K) at 76 to 95 K/ps, with its pressure corrected to DFT's, to 45% of their starting temperature, and then to 300 K in a few ps. r²SCAN+rVV10 then relaxed each glass's atoms and volume at 0 K. Springs kept the hot anions from pairing. So fast a quench leaves more disorder than a real glass has, and the composition may really crystallise or unmix. VASP then calculated the cells in r²SCAN+rVV10 at one k-point, without spin. A cell counts as relaxed if no force is over 0.15 eV/Å. A learned potential proposes how the ions follow a strain or a field, and directions in which it slides are pinned. That can leave one cell's modulus a fifth too high. The moduli are Voigt's averages, an upper bound. Neighbours are counted within 1.32 times the cation's usual distance to its three nearest anions, and their means are over the cations. The mean bond length averages each kind of bond's median. The formation energy is from the elements' crystals and molecules, whose runs had their own cutoff and k-meshes, with no correction. The electrons' responses are plain r²SCAN's. ε∞ is from our DFT code, by perturbation theory on a 3×3×3 mesh, with the cells as VASP had relaxed them. The ions' part of κ is VASP's, with Born charges from a finite field at one k-point. The spectrum is VASP's, of independent electrons on a 3×3×3 mesh, with the empty bands raised by HSE06's shift. Tauc's line is fitted where α is 30,000 to 200,000 per cm, and no gap is given where it ends well below the cells' lowest transitions. The index is at 633 nm, from our DFT code's ε∞, with that spectrum's dispersion.", "check_against_measurements": {"summary": "Against measurements on dense films and bulk glasses of oxides and oxynitrides, this method's mean error, and its root-mean-square error in a change, were: density 1% low and 5% (45 cases); Young's modulus 18% low and 21% (29 cases); index 1% high and 3% (34 cases); dielectric constant κ 3% low and 37% (76 cases); Tauc gap 13% low and 23% (31 cases, and 1 with no value). Over amorphous materials of all sorts, they were 1% high and 2% for 50 bond lengths, and 1% high and 13% for 53 coordination numbers. No formation energy or thermal conductivity was compared. Those cases had ε∞ from VASP's finite field at one k-point, so the index and κ with our DFT code's ε∞ haven't been compared with measurements.", "properties": {"density": {"bar": "met", "least_change_taken_as_resolved": "12%"}, "Young's modulus": {"bar": "missed, with an error in a change of 21% (23% among films), against a bar of 11% and 64% for predicting no change", "least_change_taken_as_resolved": "26%"}, "refractive index": {"bar": "missed, with an error in a change of 4.1% among films, against a bar of 3.5% and 19% for predicting no change", "least_change_taken_as_resolved": "7%"}, "dielectric constant κ": {"bar": "missed, with an error in a change of 37% (45% among films), against a bar of 15% and 90% for predicting no change", "least_change_taken_as_resolved": "57%"}, "mean bond length": {"bar": "missed, with an error in a change of 2.7% among films, against a bar of 2% and 22% for predicting no change", "least_change_taken_as_resolved": "4%"}, "mean coordination number": {"bar": "missed, with an error in a change of 13% (15% among films), against a bar of 10% and 69% for predicting no change", "least_change_taken_as_resolved": "17%"}}}, "density_g_per_cm3": {"mean": 5.287, "standard_error": 0.033, "cells": 6}, "youngs_modulus_gpa": {"mean": 102.034, "standard_error": 3.53, "cells": 5}, "refractive_index": {"mean": 1.913, "standard_error": 0.007, "cells": 4}, "static_dielectric_constant": {"mean": 10.893, "standard_error": 0.126, "cells": 4}, "mean_coordination": {"mean": 4.902, "standard_error": 0.024, "cells": 6}, "mean_bond_length_angstrom": {"mean": 1.998, "standard_error": 0.003, "cells": 6}, "formation_energy_ev_per_atom": {"mean": -2.154, "standard_error": 0.009, "cells": 6}, "reuss_lower_bound_on_youngs_modulus_gpa": 95.951, "neighbours": {"Ga": {"O": {"number": 4.667, "median_distance_angstrom": 1.892}}, "In": {"O": {"number": 5.567, "median_distance_angstrom": 2.155}}, "O": {"Ga": {"number": 0.152, "median_distance_angstrom": 1.892}, "In": {"number": 1.81, "median_distance_angstrom": 2.155}, "Si": {"number": 0.74, "median_distance_angstrom": 1.635}, "Zn": {"number": 0.42, "median_distance_angstrom": 1.997}}, "Si": {"O": {"number": 4.015, "median_distance_angstrom": 1.635}}, "Zn": {"O": {"number": 4.429, "median_distance_angstrom": 1.997}}}, "notes_on_the_results": {"remarks": ["Cell 1 gave no elastic constants. They came out unstable, which this method's noise can cause.", "HSE06's highest filled and lowest empty levels at Γ, which may be a defect's, lie 2.97, 3.19, 2.99, 3.06 eV apart in the cells. It puts the six levels on each side of the gap 1.17 eV further apart, on average, than r²SCAN does.", "No Tauc gap is given, since the fitted line ends below the cells' lowest transitions.", "The cells' own indices are 1.916, 1.910, 1.897, 1.929, and those cells' mean density is 5.267 g/cm³."]}, "run_times": ["r²SCAN response to a field in our DFT code, 4 runs (100 to 103 atoms): 27 to 31 s each on one H100."]}